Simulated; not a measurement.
{"formula": "Sc2Pd4Au3", "space_group": "C2/m", "property": "plasma frequency and Fermi velocity", "method": {"name": "r²SCAN", "program": "The DFT code and BoltzTraP2 26.3.1", "known_error": "In our tests on 28 metals, its plasma frequencies missed the measured ones by 13% in the median and were mostly too high, most of all in the magnets Fe and FeSn, at 1.7 and 2.6 times the measured."}, "notes": ["BoltzTraP2 interpolated the bands from 1139 irreducible k-points. The sums over the Fermi surface are at 300 K, without spin–orbit coupling. The plasma frequency is Drude's, unscreened. All electrons are taken to have one mean free path λ, which isn't calculated. Correlations that make electrons heavier are left out."], "structure": {"cell": {"a": 8.964, "b": 4.089, "c": 8.528, "beta": 107.06}, "sites": [["Sc", "4i", 0.3306, 0, 0.7795], ["Pd", "4i", -0.0001, 0, 0.6719], ["Pd", "4i", 0.3335, 0, 0.1069], ["Au", "2a", 0, 0, 0], ["Au", "4i", 0.3364, 0, 0.4438]], "relaxed_in": "r²SCAN", "starting_structure": "a calculated one from the Alexandria database"}, "values": {"plasma_frequency_eV": 3.89, "rms_fermi_velocity_1e5_m_per_s": 4.56, "resistivity_times_mean_free_path_1e-16_ohm_m2": 16.0, "lowest_plasma_frequency_eV": 3.38, "highest_plasma_frequency_eV": 4.55, "resistivity_times_mean_free_path_along_best_axis_1e-16_ohm_m2": 12.2, "resistivity_times_mean_free_path_along_worst_axis_1e-16_ohm_m2": 22.4}, "ground_state": {"method": "r²SCAN", "program": "dft", "energy_above_hull_meV_per_atom": 44, "magnetic_order": "none"}, "notes_on_the_results": {"notes": ["The plasma frequency is 4.55 eV at 3° from a, 3.66 along b and 3.38 at 3° from the normal to the ab plane, with a root mean square of 3.89. On their own k-mesh, these sums have 0.46 states per eV and atom at the Fermi level.", "The resistivity times λ is 12.2 × 10⁻¹⁶ Ω m² at 5° from a, 16.4 along b and 22.4 at 5° from the normal to the ab plane, with a harmonic mean of 16.0."]}, "run_times": {"this_property": ["r²SCAN single point with band energies, 5 runs (9 atoms, 300 k-points): from 11 s (bands at 163 k-points) to 29 s (bands at 1,139 k-points) on 16 vCPUs (AMD EPYC), summing to 92 s.", "BoltzTraP2, band interpolation and Boltzmann transport, 3 runs (9 atoms): from 6 s (4 bands, 163 irreducible k-points) to 12 s (5 bands, 1,139 irreducible k-points) on 4 vCPUs (AMD EPYC), summing to 25 s.", "Together these used 26 vCPU-minutes."]}}